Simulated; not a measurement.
{"formula": "Cu3VTe4", "space_group": "P-43m", "property": "phonon spectrum", "method": {"name": "harmonic phonons by finite displacements in r²SCAN+rVV10", "program": "The DFT code for the forces and phonopy 4.13 for the interpolation, with our own scripts for the force constants and sums", "known_error": "In our tests of r²SCAN on insulators without moments, the highest optical frequency at Γ, without any longitudinal shift, was typically 1.3% from the measured one (91 crystals) and the entropy at 298 K 1.2% (62), with nine in ten within about 6 and 4%, but one soft polar mode was 30% too low."}, "notes": ["The force constants are from frozen waves at 4 distinct wavevectors, on a superlattice that is at least 11 Å across.", "The LO–TO splitting is from Born charges and ε∞ found by perturbation theory with r²SCAN.", "The sums over the modes are given whether or not the crystal survives to each temperature, and leave out anharmonicity and thermal expansion.", "An instability between the calculated wavevectors could be missed, as could a weak one to a uniform strain.", "The Debye temperature is that of a Debye spectrum with the same mean frequency, and can lie far from the usual one, which rests on the sound waves.", "The dispersion's lines are in the reciprocal axes of the conventional cell, and run from Γ up to the wave that doubles the primitive cell. A point with * is interpolated, which is least sure for the lowest branches, and can make a real mode imaginary. At ζ = 0 the longitudinal modes have their shift for that direction.", "The values leave out spin–orbit coupling.", "The remaining notes are on the crystal's structure and ground state.", "r²SCAN+rVV10 puts Cu's and Ag's filled d levels too high, so such a compound's gap is typically 0.6 to 1.1 eV too narrow, and can close."], "structure": {"cell": {"a": 5.846}, "sites": [["Cu", "3c", 0, 0.5, 0.5], ["V", "1b", 0.5, 0.5, 0.5], ["Te", "4e", 0.2467, 0.2467, 0.2467]], "relaxed_in": "r²SCAN+rVV10", "starting_structure": "a calculated one from the Materials Project"}, "values": {"has_imaginary_modes": false, "highest_frequency_cm-1": 302, "optical_frequencies_at_gamma_cm-1": [64, 64, 64, 98, 98, 98, 147, 147, 165, 165, 165, 166, 188, 188, 188, 191, 191, 191, 294, 294, 294], "frequencies_at_zone_boundary_cm-1": {"X": [36, 36, 61, 61, 65, 73, 96, 96, 100, 129, 141, 158, 163, 163, 182, 187, 187, 189, 190, 190, 190, 290, 296, 296], "M": [37, 59, 59, 60, 73, 73, 77, 101, 110, 130, 130, 152, 164, 179, 179, 186, 186, 190, 191, 192, 192, 294, 294, 302], "R": [40, 40, 40, 71, 71, 71, 74, 74, 137, 137, 137, 137, 178, 178, 178, 184, 184, 192, 192, 192, 192, 301, 301, 301]}, "dispersion_cm-1": {"(ζ, 0, 0)": {"ζ = 0": [0, 0, 0, 64, 64, 64, 98, 98, 101, 147, 147, 165, 165, 165, 166, 188, 188, 188, 191, 191, 191, 294, 294, 295], "ζ = 1/8*": [13, 13, 22, 63, 63, 65, 98, 98, 101, 143, 146, 163, 165, 165, 170, 188, 188, 188, 191, 191, 191, 294, 294, 294], "ζ = 1/4*": [25, 25, 43, 63, 63, 68, 97, 97, 102, 136, 144, 161, 164, 164, 176, 188, 188, 189, 191, 191, 191, 292, 295, 295], "ζ = 3/8*": [33, 33, 59, 62, 62, 72, 96, 96, 102, 131, 142, 159, 163, 163, 181, 188, 188, 189, 191, 191, 191, 291, 295, 295], "ζ = 1/2": [36, 36, 61, 61, 65, 73, 96, 96, 100, 129, 141, 158, 163, 163, 182, 187, 187, 189, 190, 190, 190, 290, 296, 296]}, "(ζ, ζ, 0)": {"ζ = 0": [0, 0, 0, 64, 64, 64, 98, 98, 101, 147, 147, 165, 165, 165, 166, 188, 188, 188, 191, 191, 191, 294, 294, 295], "ζ = 1/8*": [17, 19, 31, 63, 64, 66, 97, 97, 102, 141, 144, 161, 165, 169, 170, 188, 188, 188, 191, 191, 191, 294, 294, 295], "ζ = 1/4*": [33, 37, 53, 59, 65, 70, 94, 98, 105, 134, 138, 156, 164, 173, 175, 187, 187, 189, 191, 191, 191, 293, 294, 297], "ζ = 3/8*": [40, 51, 57, 61, 68, 73, 85, 100, 108, 130, 132, 153, 164, 177, 178, 186, 187, 190, 191, 191, 192, 293, 294, 300], "ζ = 1/2": [37, 59, 59, 60, 73, 73, 77, 101, 110, 130, 130, 152, 164, 179, 179, 186, 186, 190, 191, 192, 192, 294, 294, 302]}, "(ζ, ζ, ζ)": {"ζ = 0": [0, 0, 0, 64, 64, 64, 98, 98, 101, 147, 147, 165, 165, 165, 166, 188, 188, 188, 191, 191, 191, 294, 294, 295], "ζ = 1/8*": [21, 21, 38, 62, 66, 66, 97, 97, 103, 141, 141, 159, 168, 168, 171, 188, 188, 188, 191, 191, 191, 294, 294, 294], "ζ = 1/4*": [38, 38, 55, 64, 67, 67, 92, 92, 111, 134, 134, 151, 172, 172, 174, 187, 187, 190, 191, 191, 191, 295, 296, 296], "ζ = 3/8*": [43, 43, 45, 67, 67, 72, 82, 82, 125, 135, 135, 145, 176, 176, 177, 185, 185, 192, 192, 192, 192, 299, 299, 299], "ζ = 1/2": [40, 40, 40, 71, 71, 71, 74, 74, 137, 137, 137, 137, 178, 178, 178, 184, 184, 192, 192, 192, 192, 301, 301, 301]}}, "density_of_states": {"bin_width_cm-1": 20, "percent_of_modes": [0, 4, 9, 12, 8, 4, 8, 5, 12, 26, 0, 0, 0, 0, 12, 1]}, "mean_frequency_cm-1": 149, "mean_frequency_by_element_cm-1": {"Cu": 149, "V": 261, "Te": 122}, "debye_temperature_of_the_mean_frequency_K": 287, "widest_gap_cm-1": 98, "branch_groups": [{"branches": 21, "range_cm-1": [0, 192], "kinetic_energy_percent": {"Te": 55, "Cu": 42}}, {"branches": 3, "range_cm-1": [290, 302], "kinetic_energy_percent": {"V": 81, "Te": 17}}], "zero_point_energy_meV_per_atom": 27.8, "vibrational_free_energy_meV_per_atom": {"50 K": 27, "100 K": 21, "200 K": -1, "298 K": -35, "600 K": -183, "1000 K": -438}, "vibrational_entropy_J_per_K_mol_atoms": {"50 K": 5.6, "100 K": 14.7, "200 K": 28.5, "298 K": 37.7, "600 K": 54.7, "1000 K": 67.3}, "isochoric_heat_capacity_J_per_K_mol_atoms": {"50 K": 9.1, "100 K": 17.0, "200 K": 22.3, "298 K": 23.7, "600 K": 24.6, "1000 K": 24.8}, "isochoric_specific_heat_at_298_K_J_per_g_K": 0.252, "mean_on_site_force_constant_N_per_m": {"Cu": 95, "V": 221, "Te": 142}, "rms_displacement_along_one_axis_at_298_K_Å": {"Cu": 0.117, "V": 0.09, "Te": 0.104}, "rms_displacement_along_one_axis_at_0_K_Å": {"Cu": 0.048, "V": 0.041, "Te": 0.039}}, "ground_state": {"method": "r²SCAN+rVV10", "program": "dft", "energy_above_hull_meV_per_atom": 0, "magnetic_order": "none"}, "notes_on_the_results": {"notes": ["The optical frequencies at Γ are without the shift of the longitudinal modes, which takes none above the highest.", "The zone's boundary is listed only where a wave doubles the cell. The softest mode there has 68% of its kinetic energy on Te and 27% on Cu, and moves the atoms mostly across the wavevector. Cu moves furthest."]}, "run_times": {"this_property": ["r²SCAN+rVV10 single point (8 atoms, 256 k-points): 18 s on 4 vCPUs (AMD EPYC).", "r²SCAN+rVV10 single point, 15 runs: from 16 s (8 atoms, 256 k-points) to 46 s (16 atoms, 128 k-points) on 16 vCPUs (AMD EPYC), summing to 9.0 min.", "r²SCAN DFPT permittivity and Born charges with their ground state (8 atoms, 108 k-points, further k-points of its own for the field's response): 46 s on 4 vCPUs (Intel Xeon 6975P-C).", "phonopy, phonon spectrum and thermal properties from given force constants (8 atoms): 2 s on 4 vCPUs (AMD EPYC).", "phonopy, phonon density of states from given force constants (8 atoms): 2 s on 4 vCPUs (AMD EPYC).", "phonopy, phonon dispersion from given force constants (8 atoms): 2 s on 4 vCPUs (AMD EPYC).", "Together these used 2.5 vCPU-hours."]}}